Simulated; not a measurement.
{"formula": "BaMgF4", "space_group": "Cmc2_1", "property": "relaxed structure and ground state", "method": {"name": "r²SCAN+D3", "program": "dft", "in_general": "The crystal is relaxed with density functional theory in a plane-wave PAW code, using r²SCAN+D3, with spin. That is r²SCAN, a meta-GGA functional, with the D3(BJ) correction for dispersion forces. DFT starts from a learned potential's guess (PET-MAD or PET-OMat) where that lies near the starting structure, and from the starting structure too where the guess goes far. A few collinear magnetic orders are tried wherever a moment survives, and the relaxation keeps the starting symmetry unless such an order lowers it. All this is at 0 K, for perfectly ordered crystals, without zero-point energy, spin–orbit coupling or a Hubbard U. D3 adds an attraction between pairs of atoms, whose strength goes by their elements and their numbers of neighbours. It is used with Becke–Johnson damping and without its three-body term. D4 has one, but its pair terms differ too, since they depend on charges and have other fitted numbers. In the binding between layers, chains or molecules, that difference outweighed the triples in about half of 38 crystals that we compared. For some elements the pairs' strength can change abruptly with the number of neighbours, which put steps of up to 75 meV per atom in the energies of their measured crystals as we scaled the cells. Such steps turned up with Cr, Mn, Fe, Co, Ni, Ge, Mo, Tc, Ru, Pd, In, Sn, W, Re, Tl and Pb, though seldom with some of them."}, "values": {"volume_Å3_per_atom": 14.28, "density_g_per_cm3": 4.61, "formation_energy_eV_per_atom": -4.047, "band_gap_eV": 8.1, "least_direct_gap_eV": 8.12, "magnetic_order": "none"}, "structure": {"cell": {"a": 4.117, "b": 14.371, "c": 5.792}, "sites": [["Ba", "4a", 0, 0.147, 0], ["Mg", "4a", 0, 0.4133, 0.0346], ["F", "4a", 0, 0.0792, 0.5417], ["F", "4a", 0, 0.3035, 0.2346], ["F", "4a", 0, 0.3313, 0.7709], ["F", "4a", 0, 0.4763, 0.3421]], "relaxed_in": "r²SCAN+D3", "starting_structure": "a measured one from the Crystallography Open Database", "before_relaxation": {"space_group": "Cmc2_1", "cell": {"a": 4.127, "b": 14.515, "c": 5.82}, "sites": [["Ba", "4a", 0, 0.1483, 0], ["Mg", "4a", 0, 0.4145, 0.0342], ["F", "4a", 0, 0.0789, 0.5434], ["F", "4a", 0, 0.3045, 0.2297], ["F", "4a", 0, 0.3347, 0.7692], ["F", "4a", 0, 0.4755, 0.345]]}}, "measured": ["Measured at 250 K: a = 4.127 Å, b = 14.515 Å and c = 5.820 Å (Posse et al., Acta Crystallographica B, 2009; COD 2104451). The relaxed volume is 1.7% smaller. In the measured cell, the relaxed fractional coordinates put every atom within 0.05 Å of its measured place."], "notes_on_the_results": {"notes": ["Relaxed BaMgF₄: space group Cmc2_1, 12 atoms in the primitive cell, 14.28 Å³ per atom, 4.61 g/cm³", "Neighbours: Ba has 11 F at 2.61 to 3.29 Å [2 more F at 3.77 Å]. Mg has 6 F at 1.93 to 2.06 Å [MgF₆ octahedron, angles 81 to 98°]. F1 has 2 Mg at 2.06 Å (174° apart) and 3 Ba (1 at 2.83, 1 at 3.26 and 1 at 3.29 Å). F2 has 1 Mg at 1.96 Å and 3 Ba (1 at 2.63 and 2 at 2.67 Å). F3 has 1 Mg at 1.93 Å and 3 Ba (2 at 2.61 and 1 at 2.96 Å). F4 has 2 Mg at 1.94 and 2.00 Å (152° apart) and 2 Ba at 2.87 Å. The shortest Ba–Mg distance is 3.50 Å and Mg–Mg 3.82 Å.", "Formation energy: −4.047 eV per atom, from bcc Ba (space group Im-3m), hcp Mg (space group P6_3/mmc) and F₂ molecules.", "Magnetism: no moments survive from a start with parallel spins.", "Band gap (r²SCAN+D3): 8.10 eV, indirect, from a point near k = (0.5, 0.08, 0.42) to Γ. The least direct gap is 8.12 eV, at Γ. Here k is in the reciprocal axes of the conventional cell."]}, "run_times": {"this_calculation": ["r²SCAN+D3 single point, 2 runs (12 atoms): 15 s (216 k-points) and 17 s (48 k-points, spin-polarised) on 4 vCPUs (AMD EPYC).", "r²SCAN+D3 relaxation (12 atoms, 48 k-points, 6 steps): 25 s on 4 vCPUs (AMD EPYC).", "r²SCAN+D3 single point with band energies, 2 runs (12 atoms, 48 k-points): 9 s (bands at 30 k-points) and 18 s (bands at 83 k-points) on 4 vCPUs (AMD EPYC).", "s-dftd3, D3 dispersion energies at several volumes (12 atoms): 1 s on 4 vCPUs (AMD EPYC).", "Together these used 5.7 vCPU-minutes."]}}